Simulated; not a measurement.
{"formula": "FrMg4P3", "space_group": "P4/mmm", "property": "refractive index and optical absorption", "method": {"name": "r²SCAN+rVV10 by independent particles, moved to HSE06's gap, without excitons, local fields, phonons or spin–orbit coupling", "program": "dft", "known_error": "In our tests on 54 crystals with direct gaps over 1.2 eV, it missed the refractive index measured below the gap by 3% on average, while Abbe numbers were about a quarter too high, and absorption near the edge was often only half the measured."}, "notes": ["The onsets share the error of HSE06's gap. In our tests on 150 semiconductors to which it gave 1 to 4 eV, HSE06 missed the measured gap by 0.3 eV on average, and was up to about 1 eV too narrow in ionic ones.", "The remaining notes are on the crystal's structure and ground state.", "Nearly all the compounds of Fr from which the hull is built are copies of like elements' compounds, so a missing competing phase is likelier than usual.", "The gap in r²SCAN+rVV10 is typically 20 to 30% too narrow, by our tests."], "caution": "Some of these results are doubtful; see the notes after them.", "values": {"refractive_index_at_long_wavelengths": 2.51, "electronic_permittivity": 6.29, "refractive_index_at_589_nm": 2.73, "refractive_index_at_589_nm_by_polarisation": {"across c": 2.74, "along c": 2.71}, "birefringence_at_long_wavelengths": 0.027, "birefringence_at_589_nm": 0.03, "abbe_number": null, "onset_of_direct_absorption_at_1_per_μm_eV": 2.91, "onset_above_band_gap_eV": 0.91, "onset_of_direct_absorption_at_10_per_μm_eV": 3.39, "direct_absorption_at_589_nm_per_μm": 0.014, "efficiency_of_an_ideal_solar_cell_0.5_μm_thick_by_direct_absorption_percent": 9.1}, "structure": {"cell": {"a": 4.366, "c": 10.581}, "sites": [["Fr", "1a", 0, 0, 0], ["Mg", "4i", 0, 0.5, 0.3467], ["P", "1b", 0, 0, 0.5], ["P", "2h", 0.5, 0.5, 0.2288]], "relaxed_in": "r²SCAN+rVV10", "starting_structure": "a guess, made by putting other elements into another crystal's structure, with its cell estimated from like compounds, by learned potentials and a fit to DFT's volumes"}, "ground_state": {"method": "r²SCAN+rVV10", "program": "dft", "energy_above_hull_meV_per_atom": 0, "magnetic_order": "none"}, "notes_on_the_results": {"notes": ["Every transition is moved up by 0.34 eV, which makes the least direct gap 2.09 eV, as in HSE06. The band gap in HSE06 is 2.00 eV, and without phonons nothing is absorbed between the two.", "The transition across r²SCAN+rVV10's least direct gap, at Γ, is weak: its Kane energy 2|p|²/m is 0.05 eV, as a mean over polarisations (0.00 across c and 0.14 along c). The first transition at that point whose mean Kane energy is 1 eV or more lies 0.81 eV higher.", "Direct absorption that is under 1 per μm, but can still matter in a thick piece, begins at the least direct gap of 2.09 eV.", "Some polarisation reaches 1 per μm at 2.61 eV, and at 3.03 eV all of them do, a spread of 0.42 eV. By axis, it is first reached at 2.61 eV across c and 2.90 eV along c. In between, the strongest absorption falls back to 0.93 per μm, at 2.89 eV.", "Up to 9 eV, the mean ε₂, smoothed by 0.1 eV, has a peak of 17 at 4.7 eV.", "Light of 589 nm lies above the direct gap, so the index there is the real part of a complex one, which we haven't tested and which can change fast with the wavelength. The mean index rises by 0.1908 from 656 to 486 nm, for an Abbe number of 9.1, which doesn't count, since the crystal absorbs at or near those wavelengths.", "Sunlight (AM1.5G) offers 14.6 mA/cm² above the band gap of 2.00 eV, of which a film 500 nm thick on a mirror, with no reflection at its front, absorbs 5.9 by direct transitions. With only the radiative loss of a perfect absorber with that gap, a film's efficiency would be 9.1%."]}, "run_times": {"this_property": ["HSE06 single point with band energies (8 atoms, 64 k-points, bands at 1 k-point): 6 s on 16 vCPUs (AMD EPYC).", "r²SCAN+rVV10 single point with independent-particle optics, 2 runs (8 atoms, 100 k-points): 29 s (1 k-point for the optics, 15 empty bands) and 2.2 min (38 empty bands, k·p interpolation between the k-points) on 4 vCPUs (Intel Xeon).", "Together these used 13 vCPU-minutes."]}}